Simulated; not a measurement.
{"property": "adsorption energy", "adsorbate": "CH2F2", "adsorbate_name": "difluoromethane", "adsorbate_formula": "CH2F2", "surface": "α-cristobalite SiO₂(101) with 4.9 single silanols per nm²", "series": ["Adsorption of the fluoromethanes on α-cristobalite SiO₂(101) with 4.9 single silanols per nm², changing the number of F", "Adsorption of compounds of C on α-cristobalite SiO₂(101) with 4.9 single silanols per nm², changing the ligands", "Adsorption of CH2F2 on hydroxylated crystalline oxides, changing the oxide", "Adsorption of CH2F2 on hydroxylated SiO₂, changing its form and face", "Adsorption of CH2F2 on the metals, nitrides and oxides that meet in selective deposition, changing the surface"], "definition": "The energy of the slab with one adsorbate, less those of the relaxed clean slab and the free adsorbate, so that a negative one means binding. It has no zero-point, thermal or spin–orbit term.", "method": "Plane-wave PAW DFT, with a dipole correction and Gaussian smearing of 0.01 eV, extrapolated to none. r²SCAN+rVV10 relaxed the slabs at a cutoff of 570 eV with the Γ point. rev-vdW-DF2, RPBE-D3, HSE06-D3 and ωB97M-V are self-consistent single points on those structures, at 510 eV (570 for ωB97M-V). D3 is the dftd3 library's, with zero damping for RPBE and Becke–Johnson damping for HSE06. The free adsorbate is in a box, at Γ. The DFT code's cutoffs are the middle of a smooth edge, and its single points have its search for lower electronic states. The slab's runs have no spin, and that with the adsorbate was tested for a magnetic state.", "slab": "The slab was cut from the bulk crystal, with two sheets of tetrahedra. Its lowest layers are held at the bulk's places, and their cut bonds are capped with H. Its top was annealed with the learned potential PET-MAD-S 1.6, and r²SCAN+rVV10 then chose among several forms. Its cell has 64 O, 32 Si and 16 H, and one adsorbate on one side, which is 0.61 per nm².", "search": "The learned potential PET-MAD with D3 proposed poses from 80 starts and 48 further moves. DFT took a few steps in 10 trials, and went on to relax 4. The search was for the whole molecule, and didn't look for its reactions, whose products may lie much lower. Starts were put in contact, so a barrier may lie between the gas and a structure here.", "known_errors": "Against 14 measured energies of small molecules on hydroxylated silica, r²SCAN+rVV10 failed our check. It missed them by 0.51 eV on average (95% of their mean), mostly binding too strongly, and changes between like cases by 0.30 eV (326%). The other methods' errors in the energies were 83% in rev-vdW-DF2, 78% in RPBE-D3, 101% in HSE06-D3 and 93% in ωB97M-V. All but one of those cases set a powder against the best site of a small patch of glass, which has deep hollows and strained Si. They leave out additions across a Si–O bond, by a rule made after the first results. On quartz, the one crystal, r²SCAN+rVV10's error was 5%. None of those adsorbates had F. In 76 adsorptions of molecules on silicon and, less often, its oxide and nitride, mostly weak ones, the mean differences from our values corrected to CCSD(T) were 8% (0.05 eV) for r²SCAN+rVV10, 10% for rev-vdW-DF2, 12% for ωB97M-V, 15% for RPBE-D3 and 17% for HSE06-D3. In 70 random cases, two searches that were at least as thorough as this one differed by over 0.05 eV in five (by up to 1.2 eV, or about 50%), and in a sixth only one of them found a minimum with the molecule whole. So a lower structure is missed in a few per cent or more. In 25 cases, 1.3 to 2 times the area moved the energy by 0.02 eV on average (1%), and 0.19 at most. In 27 cases on nine crystalline faces, a slab half as thick again moved it by 0.01 eV on average (1%) and 0.08 at most, but on rutile TiO₂(110) the thickness moved it by up to 0.3 eV (12%).", "adsorption_energy_eV": {"r²SCAN+rVV10": -0.36, "rev-vdW-DF2": -0.3, "RPBE-D3": -0.26, "HSE06-D3": -0.32, "ωB97M-V": -0.35}, "agreement": "The 5 functionals agree on the sign. They span 0.10 eV, or 28% of r²SCAN+rVV10's value.", "in_r²SCAN+rVV10": {"geometry": {"about": "A bond here is a distance within 0.4 Å of the sum of two covalent radii, or 0.3 Å with H.", "binding": "No atom of it is within bonding distance of the surface. It accepts 1 hydrogen bond.", "hydrogen_bonds_ang": [{"surface O–H···F": 1.9}], "height_of_its_lowest_C_over_the_outermost_O_ang": 1.06, "its_most_changed_bonds_free_and_adsorbed_ang": {"C–F": [[1.359, 1.383], [1.36, 1.352]], "C–H": [[1.092, 1.09], [1.092, 1.09]]}, "largest_move_in_the_slab_but_for_H_ang": {"O": 0.16}, "shortest_distance_to_its_periodic_images_ang": 10.95}, "parts_of_the_energy_eV": {"straining_the_slab": 0.05, "straining_the_adsorbate": 0.01, "joining_the_two_in_those_shapes": -0.42}, "rVV10's_term_within_the_whole_eV": -0.14, "bader_charges_e": {"net_on_the_adsorbate's_atoms": 0.0, "at_its_closest_bonds_before_and_after": {"surface H (which had bonds to 1 O)": [0.62, 0.64], "adsorbate F (which had bonds to 1 C)": [-0.67, -0.68]}}, "dipole_of_the_free_adsorbate_debye": 1.88, "shift_of_the_vacuum_level_on_adsorption_eV": -0.01, "vibrations": {"about": "Harmonic and unscaled. The slab is fixed. Modes against the surface are rough, and those under 100 cm⁻¹ aren't listed.", "free_per_cm": [3103, 3029, 1525, 1446, 1267, 1182, 1109, 1067, 528], "adsorbed_per_cm": [3143, 3055, 1519, 1443, 1265, 1177, 1114, 1003, 524, 136, 110], "change_of_zero_point_energy_on_adsorption_eV": 0.03}, "other_relaxed_structures": [{"binding": "No atom of it is within bonding distance of the surface. It accepts 1 hydrogen bond.", "energy_from_the_same_zero_eV": -0.32}], "structure": {"about": "In Å, from the slab's nearest atom, with z along the outward normal.", "cell_ang": [[12.857, 0.0, 0.0], [-2.052, 12.692, 0.0], [0.0, 0.0, 25.0]], "adsorbate": ["C 2.76 0.50 0.49", "H 2.90 0.59 -0.59", "H 3.63 0.11 1.02", "F 1.72 -0.38 0.71", "F 2.41 1.69 1.00"], "nearest_atoms_of_the_slab": ["H 0.00 0.00 0.00", "O 3.45 2.15 -2.56", "O 2.07 -1.32 -2.34", "O 0.93 2.01 -1.90", "O 4.65 -1.19 -1.90", "O -0.71 0.39 -0.53", "Si 3.38 -2.20 -2.00", "O 3.07 -2.93 -0.59", "H 0.64 -3.12 -0.50", "Si 1.98 2.78 -2.85", "Si 5.00 2.53 -2.35", "O 5.25 3.16 -0.87", "O 5.82 1.15 -2.50", "Si -0.36 1.03 -1.97", "Si 5.71 -0.42 -2.86", "O -0.26 -3.24 -0.84"]}}, "orbital_levels_from_the_vacuum_eV": {"about": "A thin slab's edges differ from a thick crystal's, and may be those of either face. An empty level within 1.2 eV of the vacuum is left out.", "r²SCAN+rVV10": {"clean_slab_over_the_whole_zone": {"highest_filled": -8.31, "lowest_empty": -1.59}, "free_adsorbate": {"highest_filled": -8.54}, "with_the_adsorbate_on_the_mesh": {"highest_filled": -8.21, "lowest_empty": -1.54, "shares_of_those_on_the_adsorbate": [0.0, 0.03]}}, "HSE06": {"clean_slab_over_the_whole_zone": {"highest_filled": -9.17, "lowest_empty": -1.4}, "free_adsorbate": {"highest_filled": -9.6}, "with_the_adsorbate_on_the_mesh": {"highest_filled": -9.12, "lowest_empty": -1.35, "shares_of_those_on_the_adsorbate": [0.0, 0.05]}}}, "runs_below": "They are those on the slab with its adsorbate, and any that ran out of memory. The references' had like inputs, and are left out with their warnings. The first steps were stopped after six on purpose, which the DFT code can call a failure.", "run_times": ["search for poses with the learned potential PET-MAD-S 1.6.0 and D3 (117 atoms): 1,244 s on 16 vCPUs (AMD EPYC).", "r²SCAN+rVV10 first steps from several poses in the DFT code, 3 runs (117 atoms): 185 to 316 s each on 8 vCPUs (AMD EPYC).", "r²SCAN+rVV10 relaxation, 4 runs (117 atoms): 166 to 331 s each on 8 vCPUs (AMD EPYC).", "r²SCAN+rVV10 forces at displaced structures, for vibrations, in the DFT code (117 atoms): 1,094 s on 8 vCPUs (AMD EPYC).", "r²SCAN+rVV10 single point, 2 runs (117 atoms): 127 to 178 s each on 8 vCPUs (AMD EPYC).", "rev-vdW-DF2 and RPBE single points (117 atoms): 76 s on 8 vCPUs (AMD EPYC).", "HSE06 single point (117 atoms): 16 s on one H200.", "ωB97M-V single point (117 atoms): 16 s on one H200."]}